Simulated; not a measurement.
{"formula": "KMgUCl6", "space_group": "P-31c", "property": "magnetic ordering temperature, exchange couplings and magnons", "method": {"name": "r²SCAN+U (U = 1 eV on uranium) fit to collinear orders' energies, with a classical Monte Carlo", "program": "The DFT code and UppASD 6.0.2", "known_error": "Our tests had too few crystals with such spins to give its error."}, "notes": ["These values belong to the calculated collinear order, which may well not be the real one, and another order would have others.", "The couplings are from the energies of collinear orders, with the relaxed crystal held. 9 runs were made, in cells of up to 36 atoms. The k-meshes have 8 to 32 points.", "The Curie–Weiss temperature is much rougher than an ordering temperature, and can have the wrong sign where couplings compete.", "With the same couplings, quantum spins S would have mean-field and Curie–Weiss temperatures (S + 1)/S times as large as these classical ones.", "With a U the couplings and magnons may still be too strong. Classical spins order too low, which can hide that in the temperature.", "The remaining notes are on the crystal's structure and ground state.", "The ground state's moments on uranium are the spins alone, without the orbital moments that spin–orbit coupling brings. The real moments on uranium, and their order, may be quite different, or they may vanish.", "In our tests on UO₂, CeO₂ and CeF₃, the gap in r²SCAN+U was about 1 to 3 eV too narrow (against the measured gaps in Chen and Kaltsoyannis, J. Phys. Chem. C 126, 11426, 2022; Lukens et al., Chemical Science, 2023; and Itoh et al., Journal of Luminescence, 2009).", "With spin–orbit coupling a gap in r²SCAN+U is usually too narrow, so it needn't be nearer the real one than the gap without.", "r²SCAN+U can choose the wrong magnetic order, or give one to a crystal that really has none."], "caution": "Some of these results are doubtful; see the notes after them.", "values": {"curie_temperature_K": null}, "structure": {"cell": {"a": 6.92, "c": 13.334}, "sites": [["K", "2b", 0, 0, 0], ["Mg", "2c", "1/3", "2/3", 0.25], ["U", "2d", "2/3", "1/3", 0.25], ["Cl", "12i", 0.0279, 0.3806, 0.1396]], "relaxed_in": "r²SCAN+U (U = 1 eV on uranium)", "starting_structure": "a calculated one from the Alexandria database"}, "ground_state": {"method": "r²SCAN+U", "program": "dft", "energy_above_hull_meV_per_atom": 39, "magnetic_order": "ferromagnetic", "kind_of_order_is_decided_in_this_method": false}, "notes_on_the_results": {"notes": ["Because of the f moments of U, none of the figures below is given as a value.", "They are fitted to E = −Σ J e·e over pairs of unit vectors, so a positive J favours parallel spins. There are 2 couplings, out to 7.8 Å, which take in those of longer bonds. The fit misses the energies by 0.00 meV per spin, where those energies span 0.14 meV per spin. The spins are U 3.0 μB, by the orders' net moments. Spin–orbit coupling is left out, and the functional describes the f moments of U badly, so what follows may be far from the truth.", "The chief couplings in meV, each with the first atom's number of such neighbours: U–U +0.03 (6 at 6.92 Å), 0.00 (6 at 7.77 Å).", "All of one atom's couplings add up to: U +0.22 meV.", "In the model this order is stable against every small turn, so no spiral, canting or other order lies lower.", "In a classical Monte Carlo (UppASD) it orders at 0.52 K, against 0.83 K in mean field. The Curie–Weiss temperature is +0.83 K for these classical spins.", "Magnons, by UppASD's linear spin-wave theory without anisotropy: their band is 0.21 meV wide, and the stiffness D of ħω = Dq² is 0.67 meV Å², the geometric mean of three principal values that run from 0.11 to 1.7. That is an exchange stiffness A of 0.00 pJ/m.", "The remaining notes are on the crystal's structure and ground state.", "The magnetic order is undecided, since the lowest states are too close to rank with confidence."]}, "run_times": {"this_property": ["r²SCAN+U single point, 2 runs (18 atoms, 32 k-points, spin-polarised): 81 to 84 s each on 4 vCPUs (Intel Xeon).", "r²SCAN+U single point, 7 runs (36 atoms, spin-polarised): from 28 s (8 k-points) to 63 s (12 k-points) on 16 vCPUs (Intel Xeon), summing to 4.8 min.", "UppASD, classical Heisenberg Monte Carlo temperature scan with the model's ground state and spin waves (2 spins and 12 couplings per cell, supercells of some thousands of spins): 24 s on 16 vCPUs (AMD EPYC).", "Together these used 93 vCPU-minutes."]}}